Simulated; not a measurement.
{"formula": "LuNi4Au", "space_group": "F-43m", "property": "phonon-limited electrical resistivity", "method": {"name": "An attempt at harmonic phonons and their coupling to the electrons by linear response in r²SCAN, without spin–orbit coupling, and then at the Boltzmann equation, whose result our own script scales to the converged plasma energy", "program": "dft", "known_error": "In our tests it gave 0.35 to 1.6 times the measured resistivities of 37 compounds, and typically 0.85 times."}, "notes": ["Spin–orbit coupling is left out, which may matter with Au."], "caution": "Some of these results are doubtful; see the notes after them.", "structure": {"cell": {"a": 6.855}, "sites": [["Lu", "4a", 0, 0, 0], ["Ni", "16e", 0.6242, 0.6242, 0.6242], ["Au", "4c", 0.25, 0.25, 0.25]], "relaxed_in": "r²SCAN", "starting_structure": "a calculated one from the Materials Project"}, "values": {"resistivity_300K_microohm_cm": null}, "ground_state": {"method": "r²SCAN", "program": "dft", "energy_above_hull_meV_per_atom": 4, "magnetic_order": "ferromagnetic"}, "notes_on_the_results": {"notes": ["No value is given. The ground state has moments, which a run in PBEsol didn't keep, and this calculation is of the crystal without them.", "The run's numbers follow all the same. They may be far off.", "The DFT code relaxed the crystal again in r²SCAN, where its volume is 0.5% smaller. Linear response gave its harmonic phonons and their coupling to the electrons, on a mesh that stands for a supercell 12 Å wide. The electrons' smearing of 0.4 eV, with which the phonons were calculated, can hide a weak charge-density wave. For the sums over the Fermi surface, the phonons and their coupling were interpolated onto a much denser mesh.", "By the Boltzmann equation, phonons give a perfect crystal 11.6 μΩ cm at 300 K.", "Carriers, in r²SCAN: a plasma energy of 4.20 eV, 0.72 states per eV per atom at the Fermi level, and a root mean square speed of 0.36 × 10⁶ m/s. The density of states is averaged over much less than 0.1 eV, and a mean over that range differs from it.", "Scattering: λ = 0.16, and λ_tr = 0.18 with each collision counted by how much it turns the current. Half of λ_tr comes from phonons under 19.0 meV. The lifetime, by Drude's formula, is 23.9 fs.", "In μΩ cm, the resistivity is 1207 λ_tr over the square of the plasma energy in eV, times 0.95 for how fully 300 K excites the phonons, and times 0.97 for the rest: the current favours the states that scatter least, and the bands change within kT of the Fermi level. With only the temperature and the phonons' excitation changed, as in Ziman's formula, it rises by 0.368% per K at 300 K, and falls to 1.63 μΩ cm at 77 K, where that formula errs high. Half of the resistivity at 77 K comes from phonons under 16.9 meV.", "The mean free path, weighted by the current, is 9.10 nm. A square wire 8 nm wide along an edge of the cubic cell would have 26.2 μΩ cm, if its walls scatter every electron diffusely. Wires in other directions may differ: in our two tests on cubic metals, they gave up to 7% more in NiAl, and about twice as much in ReO₃.", "By Drude's formula, the resistivity is scaled from the plasma energy on the Fermi surface's mesh to the converged one. The mean free path isn't scaled, and its change with the mesh isn't given. With an eighth of the points on the mesh for the Fermi surface, the resistivity comes out 3% lower, and the wire's differs by 1%. The full mesh's density of states is within 3% of the converged one. The phonons' own mesh wasn't refined. At q = (0.5, 0.5, 0.5) in the reciprocal axes of the cell that is given, where a distortion would double the primitive cell, the phonons are merely interpolated, so an instability there could be missed.", "The remaining notes are on the crystal's structure and ground state.", "DFT often gives a metal weak moments that the real one lacks, so this one's may not be real."]}, "run_times": {"this_property": ["r²SCAN single point, 2 runs (6 atoms): 7 s (5×5×5 k-mesh) and 11 s (10×10×10 k-mesh) on 4 vCPUs (AMD EPYC).", "r²SCAN relaxation (6 atoms, 8×8×8 k-mesh, 5 steps): 14 s on 4 vCPUs (AMD EPYC).", "r²SCAN DFPT electron–phonon coupling with its ground state, Boltzmann resistivity and Eliashberg equations (6 atoms, 432 k-points, 16-point q-mesh, 8,192-point fine k- and q-mesh): 17 min on 16 vCPUs (AMD EPYC).", "Together these used 4.5 vCPU-hours."]}}